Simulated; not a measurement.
{"molecule": "Pt(PF3)4", "what": "How tetrakis(trifluorophosphine)platinum ionises, takes up an electron and breaks into ions, in the gas", "formula": "F12P4Pt", "ligands": {"PF3": "trifluorophosphine"}, "about": "Each species is calculated as one molecule in vacuum, in its lowest form found. Molecules are chosen to fill series, and some have never been made.", "series": ["The ions of M(PF3)4, in the gas", "The ions of Pt(PF3)ₙ, in the gas", "Ions by the loss of PF3 from M(PF3)4, in the gas", "Ions by the loss of PF3 from Pt(PF3)ₙ, in the gas"], "method": {"program": "PySCF 2.15.1, with density fitting. Our own code converges most of its orbitals, by direct minimisation, moves the atoms, and does some of its sums in a faster order.", "structures": "Relaxed in ωB97X-D3(BJ) and def2-TZVP (def2-SVP on C and H past 12 atoms), with core potentials beyond Kr, and with diffuse s and p functions for an anion. Differences of its forces gave the harmonic vibrations. Hirshfeld's charges and spins rest on spherical, spin-restricted Hartree–Fock atoms in their ground configurations, with fractional fillings.", "search": "A neutral's shapes, conformers and spins were searched with the learned potential OrbMol-v2, and then with DFT. Each ion was relaxed in its likely spins, first in def2-SVP, from the neutral's structure, from forms that the potential proposed and, with up to 8 atoms, from stretched and bent ones. It's the lowest form that any start reached, even if its bonds changed. Other isomers weren't searched for, and may lie lower.", "energies": "Differences of single points on those structures, with all electrons and scalar relativity (X2C), in x2c-TZVPPall with diffuse s, p and d functions (on H, x2c-TZVPall with a diffuse s). Each electronic state is the lowest found in ωB97X-D3(BJ), and the other methods start from it. Open shells are unrestricted, and so is a singlet where that was found to lower it. The main method is ωB97M-V, whose VV10 term is added after convergence, and B2GP-PLYP is a double hybrid. Each species has the spin that is lowest in ωB97M-V, unless all three other functionals put another lower. PBE0, and r²SCAN more so, tend to spread a hole or an extra electron too widely, which makes such ions too stable. An anion counts only if it holds its electron, in ωB97M-V and at its own structure, since the energy of one that doesn't depends on the basis.", "shared_terms": "Every method's value includes the same spin–orbit shift, from two-component X2C with Boettger's screening, in a split-valence basis, with 30% exact and 70% non-collinear Slater exchange, whose spin part is scaled where a transition metal's spin would otherwise change. In tests that scaling itself lowered a state by up to 0.14 eV (2% of an ionisation energy), and which states had it isn't recorded. The shift can also miss much of a degenerate level's lowering, which matters most in small radicals of heavy metals. Adiabatic values and thresholds are for 0 K, with the same unscaled zero-point energies. Vertical ones have none. An affinity is positive where the anion lies below the neutral.", "neutrals_whose_search_was_refined_in_PBE0-D3(BJ)_in_dft": ["Pt(PF3)4", "Pt(PF3)3", "PF3"]}, "checks_against_measurements": ["On 24 measured vertical ionisation energies of transition metals' compounds (d⁰ and d¹⁰ halides and oxides, metallocenes and two carbonyls), ωB97M-V is off by a mean of 0.22 eV (2.3%), which passes the limit of 5% that was set beforehand, as do its trends. It had no case like this one, so this counts as unchecked.", "On 23 measured adiabatic ionisation energies of transition metals' compounds (small oxides, carbonyls, Cp compounds and three monofluorides), ωB97M-V is off by a mean of 0.22 eV (2.9%), which passes the limit of 5% that was set beforehand, as do its trends. It had no case like this one, so this counts as unchecked.", "On 36 measured adiabatic electron affinities of transition metals' compounds (mostly oxides and carbonyls, with only two halides), ωB97M-V is off by a mean of 0.20 eV (9.8%), which passes the limit of 12% that was set beforehand, as do its trends. It had no case like this one, so this counts as unchecked.", "On 14 measured vertical detachment energies (two thirds of them of metal halides' closed-shell anions), ωB97M-V is off by a mean of 0.13 eV (2.7%), but that is too few to judge. It gave no value for 1 more. Its mean signed error is -2.0%, and its largest is 0.22 eV. Its differences between related molecules are 17% off, and 5 of the 5 that are clearly not zero have the right sign. The other methods' mean errors are PBE0-D3(BJ) 11.1% on 14, r²SCAN-D4 15.0% on 14, B2GP-PLYP-D3(BJ) 5.4% on 14, CCSD(T) 1.2% on 14.", "On 16 measured thresholds of dissociative ionisation (of halomethanes, three hydrides and three carbonyls), ωB97M-V is off by a mean of 0.25 eV (2.1%), which passes the limit of 3% that was set beforehand, as do its trends. It had no case like this one, so this counts as unchecked.", "Vertical affinities and the other thresholds have no check of their own."], "check_of_the_search": "120 of these molecules, of up to 25 atoms, were drawn at random and calculated again from other starts, with twice the search. Of 63 main-group ones, 59 kept their ionisation energies and adiabatic affinity within 0.05 eV (about 0.5% of an ionisation energy), and in 1 a value changed by over 0.2 eV or only one search found the ion. Of 57 with a transition metal, 54 kept their ionisation energies and adiabatic affinity within 0.05 eV (about 0.5% of an ionisation energy), and in none a value changed by over 0.2 eV or only one search found the ion.", "check_in_a_second_code": "Psi4 1.11 repeated ωB97M-V's single points for 56 small molecules drawn at random, from its own first guess and with no search for the electronic state. Of 99 adiabatic ionisation energies and affinities, 88 agree within 0.02 eV (about 0.2% of an ionisation energy, or 1% of an affinity), and 9 differ by over 0.1 eV. In 8 of those Psi4's total energies are the higher, as they would be if it stopped in a higher state. The median difference is 0.3 meV. ", "ionisation": {"vertical_ionisation_energy": {"eV": {"ωB97M-V": 9.73, "PBE0-D3(BJ)": 9.64, "r²SCAN-D4": 9.47, "B2GP-PLYP-D3(BJ)": 9.91}, "agreement": "They agree on its sign, and span 0.44 eV (5% of ωB97M-V's).", "of_which_eV": {"spin–orbit": -0.02}}, "adiabatic_ionisation_energy": {"eV": {"ωB97M-V": 8.6, "PBE0-D3(BJ)": 8.49, "r²SCAN-D4": 8.43, "B2GP-PLYP-D3(BJ)": 8.67}, "agreement": "They agree on its sign, and span 0.24 eV (3% of ωB97M-V's).", "of_which_eV": {"zero-point": 0.03, "spin–orbit": 0.02}}, "the_ion's_relaxation_from_the_neutral's_structure_in_ωB97M-V_eV": -1.2, "the_orbital_that_is_emptied_in_ωB97M-V": {"percent_on": {"Pt 5d": 37, "P 3p": 24, "P 3s": 18, "F 2p": 13, "beyond the free atoms' filled and partly filled shells": 7}, "rms_radius_Å": 1.9, "without_that_electron_it_is_a": "doublet"}}, "attachment": {"adiabatic_electron_affinity": {"eV": {"ωB97M-V": 0.59, "PBE0-D3(BJ)": 0.75, "r²SCAN-D4": 0.86, "B2GP-PLYP-D3(BJ)": 0.63}, "agreement": "They agree on its sign, and span 0.27 eV (46% of ωB97M-V's).", "of_which_eV": {"zero-point": 0.09, "spin–orbit": 0.01}}, "anion's_vertical_detachment_energy": {"eV": {"ωB97M-V": 3.2, "PBE0-D3(BJ)": 3.31, "r²SCAN-D4": 3.19, "B2GP-PLYP-D3(BJ)": 3.26}, "agreement": "They agree on its sign, and span 0.12 eV (4% of ωB97M-V's).", "of_which_eV": {"spin–orbit": 0.01}}, "the_extra_electron's_orbital_in_the_relaxed_anion_in_ωB97M-V": {"percent_on": {"P 3p": 62, "F 2p": 22, "P 3s": 6, "beyond the free atoms' filled and partly filled shells": 7}, "rms_radius_Å": 2.1, "without_that_electron_it_is_a": "singlet"}, "notes": ["At the neutral's structure, Pt(PF3)4⁻ isn't bound in these calculations, so no vertical affinity is given."]}, "breaking": {"a_threshold_is": "The least energy that an electron has to bring, for two parts at rest in their lowest forms. An ion can appear later than that, since no barrier or rate of breaking is calculated, and attachment happens only at the molecule's resonances, which aren't calculated either. A negative threshold means that the step gives out energy. To break a bond into neutrals or an ion pair, an electron usually has to excite the molecule first, which can take several eV more than the energy given. Only the breaks that are listed were calculated, and another, such as one within a ligand or the loss of H2 or HX, may need less.", "breaks": [{"parts": [{"species": "Pt(PF3)3", "name": "tris(trifluorophosphine)platinum", "spins": {"Pt(PF3)3": "singlet", "Pt(PF3)3⁺": "doublet", "Pt(PF3)3⁻": "doublet"}, "in_ωB97M-V_eV": {"adiabatic ionisation energy": 8.4, "adiabatic electron affinity": 1.64}}, {"species": "PF3", "name": "phosphorus trifluoride", "spins": {"PF3": "singlet", "PF3⁺": "doublet", "PF3⁻": "doublet"}, "in_ωB97M-V_eV": {"adiabatic ionisation energy": 11.4, "adiabatic electron affinity": -0.36}}], "thresholds": [{"bond dissociation energy at 0 K": "Pt(PF3)4 → Pt(PF3)3 + PF3", "eV": {"ωB97M-V": 1.26, "PBE0-D3(BJ)": 1.36, "r²SCAN-D4": 1.41, "B2GP-PLYP-D3(BJ)": 1.4}, "agreement": "They agree on its sign, and span 0.15 eV (12% of ωB97M-V's).", "of_which_eV": {"zero-point": -0.07, "spin–orbit": 0.05}}, {"dissociative ionisation": "e⁻ + Pt(PF3)4 → Pt(PF3)3⁺ + PF3 + 2 e⁻", "eV": {"ωB97M-V": 9.66, "PBE0-D3(BJ)": 9.69, "r²SCAN-D4": 9.68, "B2GP-PLYP-D3(BJ)": 9.88}, "agreement": "They agree on its sign, and span 0.22 eV (2% of ωB97M-V's).", "of_which_eV": {"zero-point": -0.03, "spin–orbit": 0.05}, "dissociation_energy_of_Pt(PF3)4⁺_into_these_in_ωB97M-V_eV": 1.06}, {"dissociative ionisation": "e⁻ + Pt(PF3)4 → Pt(PF3)3 + PF3⁺ + 2 e⁻", "eV": {"ωB97M-V": 12.66, "PBE0-D3(BJ)": 12.54, "r²SCAN-D4": 12.43, "B2GP-PLYP-D3(BJ)": 12.66}, "agreement": "They agree on its sign, and span 0.23 eV (2% of ωB97M-V's).", "of_which_eV": {"zero-point": -0.03, "spin–orbit": 0.05}, "dissociation_energy_of_Pt(PF3)4⁺_into_these_in_ωB97M-V_eV": 4.06}, {"dissociative attachment": "e⁻ + Pt(PF3)4 → Pt(PF3)3⁻ + PF3", "eV": {"ωB97M-V": -0.38, "PBE0-D3(BJ)": -0.39, "r²SCAN-D4": -0.44, "B2GP-PLYP-D3(BJ)": -0.32}, "agreement": "They agree on its sign, and span 0.12 eV (32% of ωB97M-V's).", "of_which_eV": {"zero-point": -0.11, "spin–orbit": 0.03}, "dissociation_energy_of_Pt(PF3)4⁻_into_these_in_ωB97M-V_eV": 0.21}, {"dissociative attachment": "e⁻ + Pt(PF3)4 → Pt(PF3)3 + PF3⁻", "eV": {"ωB97M-V": 1.62, "PBE0-D3(BJ)": 1.57, "r²SCAN-D4": 1.58, "B2GP-PLYP-D3(BJ)": 1.74}, "agreement": "They agree on its sign, and span 0.17 eV (10% of ωB97M-V's).", "of_which_eV": {"zero-point": -0.15, "spin–orbit": 0.05}, "dissociation_energy_of_Pt(PF3)4⁻_into_these_in_ωB97M-V_eV": 2.22}, {"ion pair": "e⁻ + Pt(PF3)4 → Pt(PF3)3⁺ + PF3⁻ + e⁻", "eV": {"ωB97M-V": 10.02, "PBE0-D3(BJ)": 9.9, "r²SCAN-D4": 9.85, "B2GP-PLYP-D3(BJ)": 10.22}, "agreement": "They agree on its sign, and span 0.37 eV (4% of ωB97M-V's).", "of_which_eV": {"zero-point": -0.11, "spin–orbit": 0.05}}]}], "notes": ["In ωB97M-V the lowest dissociative ionisation here is e⁻ + Pt(PF3)4 → Pt(PF3)3⁺ + PF3 + 2 e⁻, at 9.66 eV. It's the lowest in the other methods too.", "In ωB97M-V the lowest dissociative attachment here is e⁻ + Pt(PF3)4 → Pt(PF3)3⁻ + PF3, at -0.38 eV. It's the lowest in the other methods too."]}, "structures": [{"species": "Pt(PF3)4", "spin": "singlet", "in_ωB97X-D3(BJ)": {"parts": [{"part": "Pt", "count": 1, "Hirshfeld_charge_e": -0.01}, {"part": "PF3", "count": 4, "distances_Å": {"Pt–P": 2.228}, "Hirshfeld_charge_e": 0.0}], "angles_degrees": {"P–Pt–P": [109, 110]}, "zero_point_energy_eV": 1.169, "atoms_Å": "Pt 0.000 0.000 0.000; F 0.508 -2.424 2.156; P 1.093 -1.726 0.889; F 2.554 -1.525 1.400; F 1.334 -3.001 0.022; F -2.057 1.705 1.914; P -1.874 0.355 1.153; F -2.241 -0.613 2.321; F -3.244 0.333 0.406; F -0.004 -1.806 -2.741; P -0.491 -0.457 -2.125; F 0.020 0.499 -3.248; F -1.987 -0.538 -2.565; F 2.731 1.707 0.649; P 1.280 1.822 0.085; F 1.613 2.579 -1.238; F 0.807 3.045 0.931"}}, {"species": "Pt(PF3)4⁺", "spin": "doublet", "⟨S²⟩_in_ωB97M-V": 0.75, "starts_relaxed": {"by the learned potential": 18, "by DFT": 3}, "in_ωB97X-D3(BJ)": {"parts": [{"part": "Pt", "count": 1, "Hirshfeld_charge_e": 0.09, "Hirshfeld_spin": 0.43}, {"part": "PF3", "count": 4, "distances_Å": {"Pt–P": 2.278}, "Hirshfeld_charge_e": 0.23, "Hirshfeld_spin": 0.14}], "angles_degrees": {"P–Pt–P": [95, 96, 142, 143]}, "zero_point_energy_eV": 1.196, "atoms_Å": "Pt 0.000 0.000 0.000; F 1.203 -0.825 2.925; P 1.032 -1.371 1.499; F 2.475 -1.790 1.167; F 0.362 -2.727 1.780; F -2.871 1.183 1.053; P -2.063 -0.121 0.958; F -2.114 -0.628 2.412; F -3.085 -1.052 0.283; F -0.057 1.163 -3.053; P -0.736 0.115 -2.151; F -2.222 0.466 -2.351; F -0.609 -1.151 -3.014; F 2.752 1.048 -1.426; P 1.782 1.390 -0.282; F 1.478 2.866 -0.585; F 2.753 1.504 0.907"}}, {"species": "Pt(PF3)4⁻", "spin": "doublet", "⟨S²⟩_in_ωB97M-V": 0.75, "starts_relaxed": {"by the learned potential": 18, "by DFT": 3}, "in_ωB97X-D3(BJ)": {"parts": [{"part": "Pt", "count": 1, "Hirshfeld_charge_e": -0.03, "Hirshfeld_spin": 0.06}, {"part": "PF3", "count": 1, "distances_Å": {"Pt–P": 2.382}, "Hirshfeld_charge_e": -0.57, "Hirshfeld_spin": 0.86}, {"part": "PF3", "count": 3, "distances_Å": {"Pt–P": 2.194}, "Hirshfeld_charge_e": -0.13, "Hirshfeld_spin": 0.02}], "angles_degrees": {"P–Pt–P": [104, 106, 107, 113]}, "zero_point_energy_eV": 1.078, "atoms_Å": "Pt 0.000 0.000 0.000; F 2.062 -1.445 -1.978; P 1.318 -1.915 -0.519; F 1.111 -2.882 0.867; F 0.471 -3.003 -1.352; F -0.105 2.078 -2.546; P -0.688 0.737 -1.949; F -0.538 -0.120 -3.257; F -2.212 1.101 -2.163; F -1.916 -2.247 1.493; P -1.641 -0.717 1.266; F -3.133 -0.333 0.907; F -1.717 -0.296 2.787; F 0.970 1.873 2.516; P 1.305 1.414 1.041; F 2.827 1.095 1.311; F 1.543 2.864 0.459"}}], "run_times": ["ωB97X-D3(BJ) relaxations of a neutral species, with its vibrations, and its single points in four functionals and with spin–orbit coupling, and its ions at that structure, its Hartree–Fock orbitals and its dipole in small fields, in PySCF (17 atoms): 2,782 s on 32 vCPUs (AMD EPYC).", "search over the ions' shapes, conformers and spins, with the learned potential OrbMol-v2, 3 runs (4 to 17 atoms): 19 to 58 s each on 4 vCPUs (AMD EPYC).", "ωB97X-D3(BJ) relaxations of a cation, with its vibrations, and its single points in four functionals and with spin–orbit coupling, in PySCF (17 atoms): 3,159 s on 32 vCPUs (AMD EPYC).", "ωB97X-D3(BJ) relaxations of an anion, with its vibrations, and its single points in four functionals and with spin–orbit coupling, in PySCF (17 atoms): 3,889 s on 32 vCPUs (AMD EPYC).", "ωB97X-D3(BJ) relaxations of a neutral species, with its vibrations, and its single points in four functionals and with spin–orbit coupling, and its ions at that structure, its Hartree–Fock orbitals and its dipole in small fields, in PySCF (13 atoms): 1,767 s on 16 vCPUs (AMD EPYC).", "ωB97X-D3(BJ) relaxations of a cation, with its vibrations, and its single points in four functionals and with spin–orbit coupling, in PySCF (13 atoms): 1,534 s on 16 vCPUs (AMD EPYC).", "ωB97X-D3(BJ) relaxations of an anion, with its vibrations, and its single points in four functionals and with spin–orbit coupling, in PySCF (13 atoms): 2,463 s on 16 vCPUs (AMD EPYC).", "ωB97X-D3(BJ) relaxations of a neutral species, with its vibrations, and its single points in four functionals and with spin–orbit coupling, and its ions at that structure, its Hartree–Fock orbitals and its dipole in small fields, in PySCF (4 atoms): 63 s on 4 vCPUs (AMD EPYC).", "ωB97X-D3(BJ) relaxations of a cation, with its vibrations, and its single points in four functionals and with spin–orbit coupling, in PySCF (4 atoms): 135 s on 4 vCPUs (AMD EPYC).", "ωB97X-D3(BJ) relaxations of an anion, with its vibrations, and its single points in four functionals and with spin–orbit coupling, in PySCF (4 atoms): 226 s on 4 vCPUs (AMD EPYC)."]}